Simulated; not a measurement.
{"formula": "Mn5Si", "space_group": "Cmmm", "property": "surface energy and work function", "of": {"face": "(0 1 0)", "terminations": ["Si, with Mn at 0.14 Å beneath it as cut", "2 Mn, with 2 Mn at 1.87 Å and Mn at 3.59 Å beneath it as cut"]}, "method": {"name": "r²SCAN on a slab", "program": "dft", "known_error": "In our r²SCAN tests on four faces of Fe and Ni, work functions were 0.25 to 1.0 eV too low, and Fe's mean surface energy matched measurement; other magnets' are untested."}, "notes": ["The slab was started in the crystal's magnetic order, and no other was tried at the face.", "The surface stress is rough: in our test on one face of a metal, it went from 0.8 to 1.9 N/m with the mesh and the thickness.", "The moments are sizes, for each element's outermost atoms, however deep those lie. Each is within a sphere whose radius is about 0.4 of its atom's shortest bond, so a change in that bond at the face changes the value by that alone.", "The cut breaks 27.2 Mn–Mn (2.62 to 2.64 Å) and 27.2 Mn–Si (2.52 to 2.55 Å) bonds per nm², for the two new faces together.", "The slab's two sides differ, so its energy and stress are their means, and any pair of numbers is in the order of the terminations.", "The slab is bare and stoichiometric. A learned potential (PET-OMat) chose its cut and starting positions, from which r²SCAN relaxed it, with its middle held. A reconstruction may have been missed, and no other thickness was tried.", "The remaining notes are on the crystal's structure and ground state.", "r²SCAN can give a metal moments that are too large, or that the real one lacks, and can choose the wrong order.", "r²SCAN's large moments on Mn made several metals' volumes over 5% too large in our tests."], "caution": "The crystal's structure or ground state is in some doubt; see the notes after the results.", "values": {"mean_surface_energy_J_per_m2": 1.86, "work_function_eV": [4.02, 4.23], "mean_tensile_surface_stress_averaged_over_directions_N_per_m": 1.1, "outer_atoms_move_out_from_slab_middle_A": [{"Si": -0.24}, {"Mn": {"least": -0.2, "greatest": -0.04}}], "moment_within_spheres_of_topmost_atoms_μB": [{"Mn": 4.01}, {"Mn": {"least": 3.82, "greatest": 4.12}}], "their_moment_within_spheres_in_the_crystal_μB": [{"Mn": 3.09}, {"Mn": 3.1}]}, "structure": {"cell": {"a": 3.837, "b": 10.786, "c": 3.827}, "sites": [["Mn", "2a", 0, 0, 0], ["Mn", "4i", 0, 0.3375, 0], ["Mn", "4j", 0, 0.1643, 0.5], ["Si", "2c", 0.5, 0, 0.5]], "relaxed_in": "r²SCAN", "starting_structure": "a guess, made by putting other elements into a known structure and scaling its cell", "slab": {"atoms": 18, "thickness_A": 16.2, "surface_cell": {"a": 3.83, "b": 3.84, "gamma": 90.0}}}, "ground_state": {"method": "r²SCAN", "program": "dft", "energy_above_hull_meV_per_atom": 44, "magnetic_order": "ferrimagnetic", "kind_of_order_is_decided_in_this_method": false}, "notes_on_the_results": {"notes": ["Another cut of this face gives 1.77 J/m², as the mean of its two sides.", "The remaining notes are on the crystal's structure and ground state.", "The magnetic order is undecided, since most of the net moment is that of Mn spins, alone or in chains or layers, on which the other spins' couplings largely cancel, and no order was obtained that differs only in that these alternate.", "A non-collinear magnetic order, of which none was calculated, is likely to be lower.", "In its magnetic order, a distortion shifts atoms by up to 0.09 Å, which is averaged out in the structure that is given."]}, "run_times": {"this_property": ["The learned potential PET-OMat, first guess at the structure, which DFT may not use (6 atoms): 7 s on 4 vCPUs (AMD EPYC).", "The learned potential PET-OMat, screening and relaxations of candidate slabs, 3 runs (at most 96 atoms): from 53 s (1 face) to 3.4 min (13 faces) on 16 vCPUs (AMD EPYC), summing to 5.2 min.", "r²SCAN relaxation in a fixed cell, 5 runs (spin-polarised, cell with vacuum): from 1.8 min (18 atoms, 70 k-points, 7 steps) to 7.4 min (36 atoms, 40 k-points, 6 steps) on 16 vCPUs (Intel Xeon), summing to 19 min.", "r²SCAN single point, 9 runs (spin-polarised): from 41 s (6 atoms, 2,700 k-points) to 3.2 min (36 atoms, 75 k-points, cell with vacuum) on 16 vCPUs, summing to 15 min.", "Together these used 10 vCPU-hours.", "These runs were for 5 cuts of its faces together."]}}